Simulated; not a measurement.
{"formula": "Re", "space_group": "P6_3/mmc", "property": "plasma frequency and Fermi velocity", "method": {"name": "r²SCAN", "program": "The DFT code and BoltzTraP2 26.3.1", "known_error": "In our tests on 28 metals, its plasma frequencies missed the measured ones by 13% in the median and were mostly too high, most of all in the magnets Fe and FeSn, at 1.7 and 2.6 times the measured."}, "notes": ["BoltzTraP2 interpolated the bands from 1188 irreducible k-points. The sums over the Fermi surface are at 300 K, without spin–orbit coupling. The plasma frequency is Drude's, unscreened. All electrons are taken to have one mean free path λ, which isn't calculated. Correlations that make electrons heavier are left out."], "caution": "Some of these results are doubtful; see the notes after them.", "values": {"plasma_frequency_eV": 7.27, "rms_fermi_velocity_1e5_m_per_s": 6.49, "resistivity_times_mean_free_path_1e-16_ohm_m2": 6.5, "lowest_plasma_frequency_eV": 6.98, "highest_plasma_frequency_eV": 7.82, "resistivity_times_mean_free_path_along_best_axis_1e-16_ohm_m2": 5.71, "resistivity_times_mean_free_path_along_worst_axis_1e-16_ohm_m2": 6.98}, "structure": {"cell": {"a": 2.758, "c": 4.462}, "sites": [["Re", "2c", "1/3", "2/3", 0.25]], "relaxed_in": "r²SCAN", "starting_structure": "a measured one from the Crystallography Open Database"}, "ground_state": {"method": "r²SCAN", "program": "dft", "energy_above_hull_meV_per_atom": 0, "magnetic_order": "none"}, "notes_on_the_results": {"notes": ["The plasma frequency is 6.98 eV in the ab plane and 7.82 along c, with a root mean square of 7.27.", "The resistivity times λ is 6.98 × 10⁻¹⁶ Ω m² in the ab plane and 5.71 along c, with a harmonic mean of 6.50.", "These figures aren't quite converged: between the two densest k-meshes that were used, the lowest, the middle and the highest plasma frequency differ by 0.07, 0.07 and 0.45 eV, and their root mean square by 3%.", "A check of the slopes at some points suggests that the interpolation makes the plasma frequency about 3% too low.", "The remaining notes are on the crystal's structure and ground state.", "Learned potentials relaxed some other structures of this formula and put them higher, and DFT didn't calculate them, so one may still be lower."]}, "run_times": {"this_property": ["r²SCAN single point with band energies, 5 runs (2 atoms, 1,764 k-points): from 2 s (bands at 198 k-points) to 7 s (bands at 1,188 k-points) on 4 vCPUs (AMD EPYC), summing to 20 s.", "BoltzTraP2, band interpolation and Boltzmann transport, 3 runs (2 atoms, 6 bands): from 13 s (198 irreducible k-points) to 23 s (1,188 irreducible k-points) on 4 vCPUs (Intel Xeon), summing to 51 s.", "Together these used 4.7 vCPU-minutes."]}}